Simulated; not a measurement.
{"formula": "MnPdTe4", "space_group": "P2/m", "property": "band gap", "method": {"name": "HSE06, without phonons or spin–orbit coupling", "program": "dft", "known_error": "In our tests HSE06 left no gap in two magnets that are measured to have one of about 1 eV or more."}, "notes": ["The calculation keeps the crystal's symmetry, so it could miss a gap that needs orbitals or charges to order, or atoms to pair.", "The remaining notes are on the crystal's structure and ground state.", "r²SCAN+rVV10 can give a metal moments that are too large, or that the real one lacks, and can choose the wrong order."], "values": {"band_gap_eV": 0.0}, "structure": {"cell": {"a": 5.507, "b": 4.013, "c": 6.917, "beta": 89.98}, "sites": [["Mn", "1a", 0, 0, 0], ["Pd", "1f", 0, 0.5, 0.5], ["Te", "2m", 0.2545, 0, 0.3368], ["Te", "2n", 0.266, 0.5, 0.834]], "relaxed_in": "r²SCAN+rVV10", "starting_structure": "a calculated one from the Alexandria database"}, "ground_state": {"method": "r²SCAN+rVV10", "program": "dft", "energy_above_hull_meV_per_atom": 25, "band_gap_eV": 0.0, "band_gap_with_spin_orbit_eV": 0.0, "magnetic_order": "ferromagnetic"}, "notes_on_the_results": {"notes": ["Neither spin has a gap at the Fermi level in HSE06."]}, "run_times": {"this_property": ["HSE06 single point with band energies, 2 runs (6 atoms, 96 k-points, bands at 10 k-points, spin-polarised): 47 s each on 16 vCPUs (AMD EPYC).", "PBEsol+U single point, 2 runs (6 atoms, 18 k-points, spin-polarised): 6 s each on 4 vCPUs (AMD EPYC).", "PBEsol+U search for the lowest filling of the orbitals (6 atoms, 18 k-points, spin-polarised, light settings): 5 s on 4 vCPUs (AMD EPYC).", "Together these used 26 vCPU-minutes."]}}